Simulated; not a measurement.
{"formula": "Ca2AuIn3", "space_group": "Pmm2", "property": "relaxed structure and formation energy", "method": {"name": "r²SCAN", "program": "dft", "known_error": "On alloys and other crystals with few anions or none in our tests, it missed measured formation enthalpies by 0.05 eV per atom and volumes by 1.5% on average. Its competing phases and elements may have used any of our builds. Put on one zero, their energies agreed within 0.13 meV per atom in nine of ten, but about one magnetic run in fifty ended in another state."}, "notes": ["A learned potential took the relaxation's first steps, and DFT finished it. No distortion of lower symmetry was looked for, except any that an order of spins or orbitals brings, so the crystal may be unstable against one.", "The values with spin–orbit coupling rest on a further run, with no atom moved. All the others leave it out.", "The hull is built from a list of measured and predicted phases of these elements, in the same method. Most of those were relaxed by a learned potential and then loosely by DFT, which in a few left the potential's cell as it was.", "In our tests the cohesive energies of 22 transition metals missed by 0.4 eV per atom on average, and a compound carries its elements' errors in proportion.", "The states at the Fermi level are averaged over about 0.1 eV.", "A label such as Ca1 counts that element's sites, in the structure's order.", "The formation energy is relative to fcc Ca, fcc Au and tetragonal In.", "Our list of phases has no other structure of this formula, so none was compared."], "values": {"formation_energy_eV_per_atom": -0.635, "energy_above_hull_meV_per_atom": 44, "cohesive_energy_eV_per_atom": 3.1, "band_gap_eV": 0.0, "states_at_fermi_level_per_eV_per_atom": 0.31, "unenhanced_sommerfeld_coefficient_mJ_per_K2_per_mol_of_atoms": 0.74, "density_g_per_cm3": 6.74, "volume_Å3_per_atom": 25.54, "magnetic_order": "none", "formation_energy_with_spin_orbit_eV_per_atom": -0.644, "band_gap_with_spin_orbit_eV": 0.0, "states_at_fermi_level_with_spin_orbit_per_eV_per_atom": 0.31, "dimensions_of_bonding": 3, "is_polar": true, "nearest_neighbours_Å": {"Au–In": 2.76, "In–In": 2.87, "Ca–Au": 3.21, "Ca–In": 3.22}, "neighbours": {"Ca1": "2 Au at 3.21 Å, 10 In (4 at 3.32, 4 at 3.44 and 2 at 3.61 Å) and 2 Ca at 3.72 Å", "Ca2": "8 In (2 at 3.22, 4 at 3.39 and 2 at 3.51 Å), 4 Au at 3.33 Å and 2 Ca at 3.72 Å", "Au": "3 In (1 at 2.76 and 2 at 2.77 Å) and 6 Ca (2 at 3.21 and 4 at 3.33 Å)", "In1": "1 Au at 2.76 Å, 2 In at 2.87 Å and 6 Ca (4 at 3.39 and 2 at 3.61 Å)", "In2": "2 Au at 2.77 Å, 1 In at 2.87 Å and 6 Ca (2 at 3.22 and 4 at 3.32 Å)", "In3": "5 In (3 at 2.87 and 2 at 3.72 Å) and 6 Ca (4 at 3.44 and 2 at 3.51 Å)"}, "shortest_distances_of_other_pairs_Å": {"Au–Au": 3.72}, "lowest_mixture_of_other_formulas": [{"formula": "CaIn2", "space_group": "P6_3/mmc", "share_of_atoms": 0.5, "formation_energy_eV_per_atom": -0.594, "structure_is_from": "the Materials Project"}, {"formula": "CaAuIn", "space_group": "Pnma", "share_of_atoms": 0.5, "formation_energy_eV_per_atom": -0.765, "structure_is_from": "the Materials Project"}], "energy_above_that_mixture_meV_per_atom": 44}, "structure": {"cell": {"a": 3.719, "b": 4.861, "c": 8.476}, "sites": [["Ca", "1a", 0, 0, 0], ["Ca", "1b", 0, 0.5, 0.4628], ["Au", "1c", 0.5, 0, 0.3086], ["In", "1c", 0.5, 0, 0.6346], ["In", "1d", 0.5, 0.5, 0.1523], ["In", "1d", 0.5, 0.5, 0.8136]], "relaxed_in": "r²SCAN", "before_relaxation": {"source": "a calculated one from the Alexandria database", "space_group": "Pmm2", "cell": {"a": 3.692, "b": 4.942, "c": 8.534}, "sites": [["Ca", "1a", 0, 0, 0], ["Ca", "1b", 0, 0.5, 0.4678], ["Au", "1c", 0.5, 0, 0.3107], ["In", "1c", 0.5, 0, 0.6392], ["In", "1d", 0.5, 0.5, 0.1552], ["In", "1d", 0.5, 0.5, 0.8152]]}}, "notes_on_the_results": {"notes": ["No moments survive from a start with parallel spins."]}, "run_times": {"relaxation_and_ground_state": ["The learned potential PET-MAD, first guess at the structure, which DFT may not use (6 atoms): 11 s on 4 vCPUs (Intel Xeon).", "r²SCAN single point, 4 runs (6 atoms): from 8 s (210 k-points, light settings) to 17 s (540 k-points) on 4 vCPUs (AMD EPYC), summing to 51 s.", "r²SCAN relaxation (6 atoms, 252 k-points, 5 steps): 20 s on 4 vCPUs (AMD EPYC).", "r²SCAN relaxation (6 atoms, 540 k-points, 5 steps): 10 s on 16 vCPUs (AMD EPYC).", "r²SCAN single point with band energies (6 atoms, 288 k-points, bands at 261 k-points): 15 s on 16 vCPUs (Intel Xeon).", "r²SCAN single point with density of states (6 atoms, 120 k-points, 960-point k-mesh for the density of states): 57 s on 4 vCPUs (Intel Xeon).", "r²SCAN+SOC single point with density of states (6 atoms, 120 k-points, 960-point k-mesh for the density of states): 24 s on 16 vCPUs (AMD EPYC).", "Together these used 22 vCPU-minutes."]}}